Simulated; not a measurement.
{"formula": "CaTiTeO6", "space_group": "P312", "property": "Seebeck coefficient against doping and temperature", "of": {"carriers": "holes"}, "method": {"name": "Boltzmann equation at a constant relaxation time, on HSE06's bands with spin–orbit coupling, as our own script fitted them to its levels and r²SCAN's", "program": "The DFT code and BoltzTraP2 26.3.1", "known_error": "In our only tests with gaps over 1 eV in r²SCAN, on three oxides and TiCoSb, whose gaps reach 2.2 eV, it fell short of all 14 measured coefficients, typically by a third."}, "notes": ["BoltzTraP2 interpolated the bands from 61 k-points that symmetry leaves distinct, and misses further points near the edges by about 2 meV.", "Each mass is that of one parabolic band with as many holes and the same conductivity or Seebeck coefficient.", "The values without an axis are for grains of all orientations side by side.", "While one sign of carrier conducts, the coefficient depends on how the relaxation time changes with energy, and not on its length. The second set of values has scattering in proportion to the density of states, which in doped crystals missed measurements by more, nearly always falling short, and sometimes had the wrong sign.", "Doping only moves the Fermi level in the static crystal's bands, which is crude at 10²¹ per cm³. Phonon drag and polarons are left out, and whether the crystal can be so doped or so heated isn't calculated.", "The remaining notes are on the crystal's structure and ground state.", "In a wide-gap oxide of Ti, V, Nb, Ta, Mo or W, the gap in r²SCAN is typically 0 to 15% below the measured edge of absorption, by our tests."], "caution": "Some of these results are doubtful; see the notes after them.", "values": {"net_doping_per_cm3": [1e+18, 1e+19, 1e+20, 1e+21], "seebeck_coefficient_microvolt_per_K": {"300 K": [787, 588, 390, 192], "600 K": [836, 638, 440, 241], "900 K": [868, 669, 471, 272]}, "seebeck_coefficient_with_scattering_by_density_of_states_microvolt_per_K": {"300 K": [768, 570, 372, 180], "600 K": [828, 630, 432, 234], "900 K": [862, 663, 465, 267]}, "seebeck_coefficient_by_axis_microvolt_per_K": {"a": {"300 K": [786, 588, 389, 191], "600 K": [839, 641, 442, 244], "900 K": [876, 678, 479, 281]}, "c": {"300 K": [787, 589, 391, 194], "600 K": [834, 636, 437, 238], "900 K": [860, 661, 463, 263]}}, "conductivity_over_relaxation_time_1e18_per_ohm_m_s": {"300 K": [0.0045, 0.045, 0.45, 4.3], "600 K": [0.0035, 0.035, 0.35, 3.3], "900 K": [0.0028, 0.028, 0.28, 2.7]}, "conductivity_over_relaxation_time_by_axis_1e18_per_ohm_m_s": {"a": {"300 K": [0.0033, 0.033, 0.32, 3.1], "600 K": [0.0025, 0.025, 0.25, 2.4], "900 K": [0.0021, 0.021, 0.21, 2.0]}, "c": {"300 K": [0.0071, 0.071, 0.7, 6.7], "600 K": [0.0054, 0.054, 0.54, 5.2], "900 K": [0.0043, 0.043, 0.43, 4.1]}}, "fermi_level_below_the_valence_band_top_eV": {"300 K": [-0.18, -0.13, -0.06, 0.0], "600 K": [-0.41, -0.29, -0.17, -0.05], "900 K": [-0.66, -0.48, -0.3, -0.11]}, "conductivity_mass_in_electron_masses": {"300 K": [6.2, 6.2, 6.2, 6.5], "600 K": [8.1, 8.1, 8.1, 8.5], "900 K": [10, 10, 10, 10]}, "seebeck_mass_in_electron_masses": {"300 K": [9.7, 9.7, 9.6, 9.0], "600 K": [7.1, 7.1, 7.1, 6.8], "900 K": [6.0, 6.0, 6.0, 5.9]}, "highest_power_factor_over_relaxation_time_1e10_W_per_m_K2_s": {"300 K": 16, "600 K": 19, "900 K": 20}, "doping_at_that_power_factor_per_cm3": {"300 K": 1e+21, "600 K": 1e+21, "900 K": 1e+21}, "seebeck_coefficient_at_that_power_factor_microvolt_per_K": {"300 K": 192, "600 K": 241, "900 K": 272}, "gap_of_these_bands_eV": 4.3}, "structure": {"cell": {"a": 5.16, "c": 5.007}, "sites": [["Ca", "1a", 0, 0, 0], ["Ti", "1d", "1/3", "2/3", 0.5], ["Te", "1f", "2/3", "1/3", 0.5], ["O", "6l", 0.3758, 0.0061, 0.7131]], "relaxed_in": "r²SCAN", "starting_structure": "a calculated one, made by putting other elements into a structure from the Materials Project or the Crystallography Open Database and relaxing it with the learned potential PET-OMat"}, "ground_state": {"method": "r²SCAN", "program": "dft", "energy_above_hull_meV_per_atom": 0, "magnetic_order": "none"}, "notes_on_the_results": {"notes": ["The holes are so heavy that they may hop rather than move in bands, which the calculation assumes.", "The bands are r²SCAN's, corrected by a fit to HSE06's own levels at 45 k-points. Near the edges the fit misses a point that is left out of it by about 4 meV, on average.", "The bands have a gap of 4.30 eV, against a gap of 3.09 eV in r²SCAN with spin–orbit coupling.", "Within 0.3 eV of their top, the valence bands have maxima at M (3 valleys), at A (one valley, shared by 2 bands, 0.13 eV lower), at a point near k = (0.67, −0.33, 0.18) (2 valleys, 0.22 eV lower) and at a point near k = (0.18, 0.18, 0.14) (6 valleys, 0.27 eV lower). Here k is in the reciprocal axes of the conventional cell. Valleys with a barrier of under 15 meV between them count as one.", "The highest power factor is sought among the dopings of 10¹⁷ to 10²¹ per cm³ that give the coefficient the carriers' own sign, and leave the Fermi level within 0.5 eV of the gap. At 300, 600 and 900 K it is still rising at one of those limits."]}, "run_times": {"this_property": ["r²SCAN+SOC single point with band energies, 2 runs (9 atoms, 96 k-points): 13 s (bands at 52 k-points) and 13 s (bands at 49 k-points) on 16 vCPUs (AMD EPYC).", "r²SCAN+SOC single point with band energies, 2 runs (9 atoms, 96 k-points): 13 s (bands at 4 k-points) and 21 s (bands at 13 k-points) on 4 vCPUs (AMD EPYC).", "Gaussian-process model of a hybrid's correction to the bands, 3 runs: 1 to 3 s each on 4 vCPUs (AMD EPYC), summing to 6 s.", "HSE06+SOC single point with band energies, 2 runs (9 atoms, 4×4×4 k-mesh, light settings): 1.9 min (bands at 14 k-points) and 2.4 min (bands at 18 k-points) on 16 vCPUs (AMD EPYC).", "BoltzTraP2, band interpolation and Boltzmann transport (9 atoms, 18 bands, 61 irreducible k-points): 8 s on 4 vCPUs (AMD EPYC).", "BoltzTraP2, band interpolation and search for valleys (9 atoms, 18 bands, 61 irreducible k-points): 2 s on 4 vCPUs (AMD EPYC).", "Together these used 78 vCPU-minutes."]}}